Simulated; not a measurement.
{"formula": "BaSrZn2", "space_group": "P4/mmm", "property": "electric field gradients and quadrupole couplings", "method": {"name": "r²SCAN", "program": "dft", "known_error": "In our tests on 74 crystals, 83 quadrupole couplings of various elements lay typically 10% from the measured ones, and within 25% four times in five, though small ones can be far off."}, "notes": ["The gradients are for atoms at rest. Vzz is the tensor's principal value of largest size. A coupling is the size of eQVzz/h, for the isotope's tabulated quadrupole moment Q (Stone, IAEA, INDC(NDS)-0833, 2021)."], "caution": "Some of these results are doubtful; see the notes after them.", "structure": {"cell": {"a": 5.638, "c": 3.975}, "sites": [["Ba", "1a", 0, 0, 0], ["Sr", "1c", 0.5, 0.5, 0], ["Zn", "2e", 0, 0.5, 0.5]], "relaxed_in": "r²SCAN", "starting_structure": "a calculated one from the Alexandria database"}, "values": {"sites": {"Ba": {"Vzz_1e21_V_per_m2": 3.29, "asymmetry": 0.0, "isotope": "137Ba", "quadrupole_coupling_size_MHz": 18.7, "highest_NQR_line_MHz": 9.37}, "Sr": {"Vzz_1e21_V_per_m2": -1.61, "asymmetry": 0.0, "isotope": "87Sr", "quadrupole_coupling_size_MHz": 11.9, "highest_NQR_line_MHz": 1.98}, "Zn": {"Vzz_1e21_V_per_m2": -1.59, "asymmetry": 1.0, "isotope": "67Zn", "quadrupole_coupling_size_MHz": 4.68, "highest_NQR_line_MHz": 1.24}}}, "ground_state": {"method": "r²SCAN", "program": "dft", "energy_above_hull_meV_per_atom": 58, "magnetic_order": "none"}, "notes_on_the_results": {"notes": ["At Ba and Sr, a coarser mesh of k-points may change the gradient by up to a quarter, or by 0.04 × 10²¹ V/m² where it is small.", "Where the asymmetry is near 1, Vzz's sign and axis say little.", "The remaining notes are on the crystal's structure and ground state.", "The crystal lies 58 meV per atom above another structure of this formula, one from Alexandria in space group R3m."]}, "run_times": {"this_property": ["r²SCAN single point with electric field gradients (4 atoms, 8,092 k-points): 20 s on 16 vCPUs (Intel Xeon).", "r²SCAN single point with electric field gradients (4 atoms, 3,146 k-points): 44 s on 4 vCPUs (Intel Xeon).", "Together these used 8.3 vCPU-minutes."]}}